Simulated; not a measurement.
{"formula": "PdAl", "space_group": "P2_13", "property": "Bader charges", "method": {"name": "r²SCAN, with Bader's analysis of the density", "program": "our DFT code", "known_error": "In our tests on over 100 crystals, our DFT code's and VASP's mean charges of an element differed by 0.01 e in the median, and by about 0.3 e at most, in perchlorates, where our DFT code's match a calculation with all the electrons."}, "notes": ["A Bader charge is not an oxidation state: in a salt it's usually smaller, and in an alloy it also counts how the atoms share the space.", "Our own script averages the atoms' charges, and gives any maximum of the density on a bond between two like atoms of a non-metal or metalloid to those atoms.", "Electrons between the atoms, as in an electride, count as an atom's unless the density has a maximum there."], "caution": "The crystal's structure or ground state is in some doubt; see the notes after the results.", "values": {"mean_charges_e": {"Pd": -1.84, "Al": 1.84}, "mean_basin_volumes_Å3": {"Pd": 22.2, "Al": 6.6}}, "structure": {"cell": {"a": 4.865}, "sites": [["Pd", "4a", 0.1023, 0.1023, 0.1023], ["Al", "4a", 0.4056, 0.4056, 0.4056]], "relaxed_in": "r²SCAN", "starting_structure": "a calculated one from the Materials Project"}, "ground_state": {"method": "r²SCAN", "program": "our DFT code", "energy_above_hull_meV_per_atom": 0, "magnetic_order": "none"}, "notes_on_the_results": {"notes": ["The remaining notes are on the crystal's structure and ground state.", "Only estimates put some other structures of this formula higher, so one may still be lower. They rest partly on a stored DFT result in VASP's r²SCAN+rVV10, shifted by a fit to the scale of our DFT code's r²SCAN, and partly on a structure that a learned potential relaxed, and DFT didn't."]}, "run_times": {"this_property": ["Our DFT code, r²SCAN single point with Bader charges (8 atoms, 686 k-points): 16 s on 4 vCPUs (AMD EPYC)."]}}